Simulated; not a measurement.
{"formula": "RbKFe2P2", "space_group": "P4mm", "property": "relaxed structure and formation energy", "method": {"name": "r²SCAN+rVV10", "program": "dft", "known_error": "On layered crystals in our tests, it missed measured formation enthalpies by 0.08 eV per atom and volumes by 1.9% on average. Its competing phases and elements may have used any of our builds. Put on one zero, their energies agreed within 0.13 meV per atom in nine of ten, but about one magnetic run in fifty ended in another state."}, "notes": ["A learned potential took the relaxation's first steps, and DFT finished it. No distortion of lower symmetry was looked for, except any that an order of spins or orbitals brings, so the crystal may be unstable against one.", "The hull is built from a list of measured and predicted phases of these elements, in the same method. Most of those were relaxed by a learned potential and then loosely by DFT, which in a few left the potential's cell as it was.", "In our tests the cohesive energies of 22 transition metals missed by 0.4 eV per atom on average, and a compound carries its elements' errors in proportion.", "The states at the Fermi level are averaged over about 0.1 eV.", "A label such as P1 counts that element's sites, in the structure's order.", "Our list of phases has no other structure of this formula, so none was compared.", "r²SCAN puts the magnetic metals Cr, Fe and Co too low in energy beside many of their compounds, so one that has been made can seem unstable, most of all where that element is among its competing phases. In our tests, the formation energies of CoSb, Co₂P, Zr₂Co, HfCo₂, FeGe, FeSi and Cr₃Si lay about 0.1 to 0.2 eV per atom above measured ones, but those of Pt's alloys with Cr or Fe (CrPt₃, FePt, FePt₃ and Fe₃Pt) lay about as far below.", "In square sheets of Fe in tetrahedra, r²SCAN gives moments that are too large, and often a gap. Real crystals with such sheets are mostly metals, with smaller moments or, as in FeSe and LiFeAs, no magnetic order.", "r²SCAN+rVV10 can give a metal moments that are too large, or that the real one lacks, and can choose the wrong order."], "caution": "Some of these results are doubtful; see the notes after them.", "values": {"formation_energy_eV_per_atom": -0.428, "energy_above_hull_meV_per_atom": 0, "cohesive_energy_eV_per_atom": 3.54, "band_gap_eV": 0.0, "states_at_fermi_level_per_eV_per_atom": 0.53, "unenhanced_sommerfeld_coefficient_mJ_per_K2_per_mol_of_atoms": 1.25, "density_g_per_cm3": 3.03, "volume_Å3_per_atom": 27.28, "magnetic_order": "antiferromagnetic", "kind_of_order_is_decided_in_this_method": true, "net_moment_μB_per_formula_unit": 0.0, "dimensions_of_bonding": 2, "is_polar": true, "nearest_neighbours_Å": {"Fe–P": 2.31, "K–P": 3.26, "Rb–P": 3.37}, "neighbours": {"Rb": "4 P at 3.37 Å [RbP₄, all to one side, with angles of 70 and 108°]", "K": "4 P at 3.26 Å [KP₄, all to one side, with angles of 72 and 113°]", "Fe": "4 P at 2.31 Å and 4 Fe at 2.73 Å [FeP₄ tetrahedron]", "P1": "4 Fe at 2.31 Å and 4 K at 3.26 Å [PFe₄K₄ square antiprism]", "P2": "4 Fe at 2.31 Å and 4 Rb at 3.37 Å [PFe₄Rb₄ square antiprism]"}, "shortest_distances_of_other_pairs_Å": {"K–Fe": 3.62, "Rb–Fe": 3.78, "Rb–Rb": 3.86, "K–K": 3.86}, "lowest_mixture_of_other_formulas": [{"formula": "RbFe2P2", "space_group": "I4/mmm", "share_of_atoms": 0.667, "formation_energy_eV_per_atom": -0.491, "structure_is_by_analogy": true}, {"formula": "K3P", "space_group": "P6_3/mmc", "share_of_atoms": 0.2, "formation_energy_eV_per_atom": -0.36, "structure_is_from": "the Materials Project"}, {"formula": "Rb2KP", "space_group": "P6_3/mmc", "share_of_atoms": 0.067, "formation_energy_eV_per_atom": -0.334, "structure_is_by_analogy": true}, {"formula": "Fe", "share_of_atoms": 0.067}], "energy_above_that_mixture_meV_per_atom": -6}, "structure": {"cell": {"a": 3.856, "c": 11.006}, "sites": [["Rb", "1a", 0, 0, 0], ["K", "1b", 0.5, 0.5, 0.4258], ["Fe", "2c", 0.5, 0, 0.7041], ["P", "1a", 0, 0, 0.5883], ["P", "1b", 0.5, 0.5, 0.8196]], "relaxed_in": "r²SCAN+rVV10", "before_relaxation": {"source": "a calculated one from the Open Quantum Materials Database", "space_group": "P4mm", "cell": {"a": 3.821, "c": 10.343}, "sites": [["Rb", "1a", 0, 0, 0], ["K", "1b", 0.5, 0.5, 0.4139], ["Fe", "2c", 0.5, 0, 0.6974], ["P", "1a", 0, 0, 0.5912], ["P", "1b", 0.5, 0.5, 0.8036]]}}, "notes_on_the_results": {"notes": ["Through its 4 P, Fe shares edges with 4 Fe, and corners with 4 Fe (Fe–P–Fe 113°). That count leaves out Rb and K.", "The strongest bonds, judged by their lengths, form layers, and the shortest contact between those is Rb–K at 5.42 Å.", "The formation energy is relative to bcc Rb, bcc K, ferromagnetic bcc Fe and black P (measured enthalpies usually start from red P or else from white P, which lies higher).", "In its magnetic order, a distortion strains the crystal by up to 1.7% and shifts atoms by up to 0.03 Å, which is averaged out in the structure that is given."]}, "run_times": {"relaxation_and_ground_state": ["The learned potential PET-OMat, first guess at the structure, which DFT may not use (6 atoms): 16 s on 4 vCPUs (AMD EPYC).", "r²SCAN+rVV10 single point, 18 runs: from 4 s (6 atoms, 196 k-points, light settings) to 29 s (6 atoms, 324 k-points, spin-polarised, light settings) on 4 vCPUs, summing to 4.8 min.", "r²SCAN+rVV10 single point, 13 runs (spin-polarised, light settings): from 7 s (12 atoms, 100 k-points) to 63 s (24 atoms, 64 k-points) on 16 vCPUs, summing to 3.7 min.", "r²SCAN+rVV10 relaxation, 12 runs (spin-polarised): from 14 s (12 atoms, 243 k-points, 2 steps) to 1.8 min (12 atoms, 128 k-points, 7 steps) on 16 vCPUs, summing to 8.2 min.", "r²SCAN+rVV10 single point, 2 runs (6 atoms, spin-polarised, light settings): 16 s (196 k-points) and 19 s (200 k-points) on 4 vCPUs (AMD EPYC).", "r²SCAN+rVV10 single point with band energies (24 atoms, 160 k-points, bands at 102 k-points, spin-polarised): 92 s on 16 vCPUs (AMD EPYC).", "Together these used 4.0 vCPU-hours."]}}